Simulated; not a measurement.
{"formula": "BaIr2GeP", "space_group": "I4mm", "property": "optical response and colour of a metal", "method": {"name": "r²SCAN", "program": "dft", "known_error": "In our tests on 21 metals, its reflectance near 633 nm missed the measured one by 4 percentage points in the median, but by 19 to 28 in copper, TiN and AuAl₂, and in an earlier test by 38 in VN."}, "notes": ["The spectrum is that of independent particles, without local fields or spin–orbit coupling. The free electrons' damping isn't calculated, but taken as 0.1 eV. The transitions between bands are smeared by 0.1 eV, and their lifetimes, which would smooth peaks and dips, are left out.", "A reflectance is a flat surface's at normal incidence, and the colour is that of its mirror reflection in daylight. They and ε are means over polarisations. The film is free-standing and has that mean ε, and the sunlight is AM1.5G. The sphere is far smaller than the wavelength, and a value for a range is a mean over photon energy. The dip is the lowest clear local minimum from 390 to 750 nm, and its place is only rough.", "The lowest plasmon is taken as the first energy at which ε₁ rises through zero with an ε₂ under 2, or under 5 if that zero is sharp. The strongest peak of energy loss can lie far higher."], "structure": {"cell": {"a": 4.036, "c": 12.884}, "sites": [["Ba", "2a", 0, 0, 0], ["Ir", "4b", 0, 0.5, 0.2365], ["Ge", "2a", 0, 0, 0.3484], ["P", "2a", 0, 0, 0.6475]], "relaxed_in": "r²SCAN", "starting_structure": "a calculated one from the Open Quantum Materials Database"}, "values": {"unscreened_plasma_energy_of_free_electrons_eV": 3.63, "least_unscreened_plasma_energy_over_polarisations_eV": 2.79, "polarisation_of_plasmon_and_onset": "across c", "lowest_plasmon_eV": 0.89, "interband_onset_eV": null, "width_of_clear_window_above_plasmon_eV": 0.0, "reflectance_percent": {"450 nm": 35, "550 nm": 49, "633 nm": 48, "650 nm": 47}, "permittivity_at_633_nm": {"ε1": 8.0, "ε2": 18}, "dip_in_reflectance": {"wavelength_nm": 470, "reflectance_percent": 34}, "interband_ε2": {"0.5 eV": 8.7, "0.75 eV": 5.3, "1 eV": 5.7, "1.25 eV": 13, "1.5 eV": 14, "2 eV": 18, "3 eV": 10, "5 eV": 8.1}, "colour_CIELAB": {"L*": 74, "a*": -1, "b*": 13, "C*": 13}, "sunlight_absorbed_by_an_opaque_piece_percent": 56, "daylight_through_a_10_nm_film_percent": 31, "width_of_hyperbolic_range_eV": 0.0, "absorption_of_a_small_sphere_in_water_um2_per_um3": {"400 to 700 nm": 16, "700 to 1350 nm": 5.2}, "mean_interband_ε2_from_800_to_2500_nm": 8.6}, "ground_state": {"method": "r²SCAN", "program": "dft", "energy_above_hull_meV_per_atom": 0, "magnetic_order": "none"}, "notes_on_the_results": {"notes": ["The free electrons' plasma energy is 3.63 eV (4.0 across c and 2.8 along c). The plasmon is given for light polarised across c, where the crystal conducts best. With the transitions between bands, the lowest plasmon lies at 0.89 eV, where that polarisation's ε₁ rises through zero and ε₂, with the free electrons' part, is 4.1. With such a loss a zero counts only if its width is under a fifth of its energy, and this one's width is 0.14 eV, which depends on the assumed damping. By axis, the lowest plasmons are: 0.89 eV across c and 2.48 eV (a zero at 0.68 eV is too damped) along c.", "Up to 8 eV, the mean ε₂ of the transitions between bands has a local peak of 18 at 2.0 eV. For light polarised across c, the ε₂ of the transitions between bands is already over 1 at 0.3 eV, the lowest energy that is looked at, so no onset is given. It is over 1 at the plasmon, so no clear window, in which it would stay under 1, opens there.", "At 633 nm, depending on the polarisation, it reflects 47% across c and 50% along c, a contrast of 3 points.", "Between 0.5 and 5 eV, a small sphere of it in water absorbs with its most prominent peak at 0.84 eV, where its cross-section for each volume is 15 μm² per μm³ and ε is −3.2 + 4.3i for the polarisation that absorbs most. By 5 eV that cross-section has risen further, to 49. The sphere's plasmon needs ε₁ near −3.5 and a small ε₂.", "From 5.13 eV to 6.66 eV, ε₁ is negative for one polarisation and positive for another, and that is the widest of several such stretches. But to count as hyperbolic it has to be larger in size than ε₂ in both, and no such range is 0.05 eV wide. Within that stretch it comes nearest at 6.40 eV, where ε is −0.75 + 4.8i across c and 2.8 + 5.8i along c."]}, "run_times": {"this_property": ["r²SCAN single point with independent-particle optics (5 atoms, 576 k-points, 46 empty bands, k·p interpolation between the k-points): 5.3 min on 4 vCPUs (AMD EPYC)."]}}